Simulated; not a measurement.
{"formula": "CdS", "space_group": "Fm-3m", "property": "point defect", "of": {"defect": "Li on Cd's site"}, "method": {"name": "HSE06 supercell at one k-point, with the atoms held where r²SCAN left them after a search in PBEsol, and corrected for its size", "program": "VASP 6.6.1, with our DFT code for the band gap and the permittivities, our DFT code for the step to the valence-band top, and pydefect 0.10.1 for the correction", "known_error": "Only two deep acceptors' levels were checked, which were 0.06 and 0.13 eV deeper than measured. Any check of this hybrid's levels against measurement, here or in the notes, used r²SCAN's step from the supercell's highest filled level to the valence-band top. None was repeated with the hybrid's own step, which is used here. That step is calculated in our DFT code, and is taken to be the same in VASP."}, "notes": ["Charges from +1 to −1 were calculated, in a supercell of 54 atoms whose images lie 11.6 Å apart. There, at one mean-value k-point, away from Γ, VASP relaxed nine defect structures with PBEsol, and then, with r²SCAN, the best at each charge that the defect held. A relaxation stops, often at its first step in the second functional, once it is predicted to gain under 4 meV more in the first or 8 meV in the second, and that gain is counted. One that runs out of steps may have up to 50 meV left. The size correction (after Kumagai and Oba) uses a static permittivity of 29.", "This Li has no valence electron left to give once the defect's charge is −1, so at +1 the further holes are on the host's atoms. Only the nearest neighbours are listed, so longer bonds may be left out.", "The remaining notes are on the crystal's structure and ground state.", "A real form can lie above another if it is made at high pressure or temperature. DFT can also misrank two forms, as r²SCAN puts rutile above anatase, and hcp Co above bcc."], "caution": "The crystal's structure or ground state is in some doubt; see the notes after the results.", "structure": {"cell": {"a": 5.453}, "sites": [["Cd", "4a", 0, 0, 0], ["S", "4b", 0.5, 0.5, 0.5]], "relaxed_in": "r²SCAN", "starting_structure": "a calculated one from the Materials Project"}, "values": {"host_band_gap_eV": 1.24, "stable_charges": [1, -1], "transition_levels": [{"charges": "+1/-1", "above_valence_band_eV": 0.34, "below_conduction_band_eV": 0.9}]}, "ground_state": {"method": "r²SCAN", "program": "our DFT code", "energy_above_hull_meV_per_atom": 80, "magnetic_order": "none"}, "notes_on_the_results": {"notes": ["VASP then ran HSE06 on two of the defect's structures and on the perfect cell, with the atoms held. Those are the states that were stable in r²SCAN or might become so, and the hybrid hasn't tested any other charge. The valence-band top is the perfect cell's highest level, moved by HSE06's own step from its k-point to the true top, and the gap of 1.2 eV is HSE06's by our DFT code. The step from the perfect cell's highest filled level to the valence-band top is 0.08 eV, by two HSE06 runs in our DFT code on r²SCAN's structures: the perfect supercell at its one k-point, and the crystal's own cell on a k-mesh. Having only one k-point shifts that level, usually downwards through the exact exchange, and counting the step from it cancels that error.", "As the Fermi level rises through the gap, the defect's charge goes from +1 to −1. (+1/−1) lies 0.34 eV above the valence-band top and 0.90 eV below the conduction-band bottom. It takes more than one electron at once (negative U), and there the charge 0 lies 0.33 eV higher by a hydrogen-like estimate.", "Counting from the valence-band top, the study from r²SCAN's energies, in the same gap, has (+1/−1) at 0.25 eV.", "At a charge of −1, it has 6 S at 2.72 to 2.77 Å, where Cd had 6 S at 2.73 Å. At a charge of +1, it has 6 S at 2.44 to 2.95 Å, where Cd had 6 S at 2.73 Å, and lies 0.5 Å off the site, and 2 S atoms have moved 0.9 Å towards the defect's site, and two S have formed a bond of 2.14 Å.", "The remaining notes are on the crystal's structure and ground state.", "The crystal lies 80 meV per atom above another structure of this formula, a measured one (COD 1011054) in space group P6_3mc.", "At its size, the gap in r²SCAN is typically 20 to 40% too narrow, by our tests, and can be under half the real one."]}, "run_times": {"this_property": ["Our DFT code, r²SCAN single point (2 atoms, 6×6×6 k-mesh): 4 s on 4 vCPUs (Intel Xeon Platinum 8259CL).", "Our DFT code, HSE06 single point with band energies (2 atoms, 7×7×7 k-mesh, bands at 3 k-points): 32 s on 16 vCPUs (AMD EPYC).", "Our DFT code, r²SCAN single point with band energies (2 atoms, 432 k-points, bands at 4 k-points): 4 s on 4 vCPUs (AMD EPYC).", "Our DFT code, r²SCAN DFPT Γ-point phonons, permittivity and Born charges with their ground state (2 atoms, 7×7×7 k-mesh, further k-points of its own for the field's response): 11 s on 4 vCPUs (AMD EPYC).", "pydefect, finite-size charge corrections, 14 runs: 2 to 3 s each on 4 vCPUs (AMD EPYC), summing to 32 s.", "Our DFT code, HSE06 single point of the perfect supercell for the step to the valence-band top (54 atoms, 1 k-point): 11 s on 16 vCPUs (Intel Xeon).", "Our DFT code, HSE06 single point with band edges for the step to the valence-band top (2 atoms, 576 k-points): 11 s on 16 vCPUs (Intel Xeon).", "Its runs, timed or not, include those on the perfect crystal, and the semilocal search for the defect's structures."]}}